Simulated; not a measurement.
{"formula": "ZnSc2S4", "space_group": "Fd-3m", "property": "point defect", "of": {"defect": "Al on Zn's site"}, "method": {"name": "HSE06 supercell at one k-point, with the atoms held where r²SCAN left them after a search in PBEsol, and corrected for its size", "program": "VASP 6.6.1, with our DFT code for the band gap and the permittivities, and pydefect 0.10.1 for the correction", "known_error": "Twenty donors' levels were 0.13 eV from measured ones on average, but the eight deeper than 0.1 eV were 0.3 off and the worst 1.2."}, "notes": ["Charges from +1 to −1 were calculated, in a supercell of 56 atoms whose images lie 10.5 Å apart. There, at one mean-value k-point, away from Γ, VASP relaxed nine defect structures with PBEsol, and then, with r²SCAN, the best at each charge that the defect held. A relaxation stops, often at its first step in the second functional, once it is predicted to gain under 4 meV more in the first or 8 meV in the second, and that gain is counted. One that runs out of steps may have up to 50 meV left. The size correction (after Kumagai and Oba) uses a static permittivity of 15.4.", "Only the nearest neighbours are listed, so longer bonds may be left out.", "A shallow level's depth isn't the hybrid's own, since the model takes its mass and permittivity from the study in r²SCAN."], "caution": "Some of these results are doubtful; see the notes after them.", "structure": {"origin_choice": 2, "cell": {"a": 10.491}, "sites": [["Zn", "8a", 0.125, 0.125, 0.125], ["Sc", "16d", 0.5, 0.5, 0.5], ["S", "32e", 0.2545, 0.2545, 0.2545]], "relaxed_in": "r²SCAN", "starting_structure": "a calculated one from the Materials Project"}, "values": {"host_band_gap_eV": 1.57, "stable_charges": [1, 0], "transition_levels": [{"charges": "+1/0", "above_valence_band_eV": 1.55, "below_conduction_band_eV": 0.02, "kind": "shallow donor"}]}, "ground_state": {"method": "r²SCAN", "program": "our DFT code", "energy_above_hull_meV_per_atom": 3, "magnetic_order": "none"}, "notes_on_the_results": {"notes": ["VASP then ran HSE06 on two of the defect's structures and on the perfect cell, with the atoms held. Those are the states that were stable in r²SCAN or might become so, and the hybrid hasn't tested any other charge. The valence-band top is the perfect cell's highest level, moved by r²SCAN's step from its k-point to the true top, and the gap of 1.6 eV is HSE06's by our DFT code.", "As the Fermi level rises through the gap, the defect's charge goes from +1 to 0. (+1/0) is shallow: no deeper state of its electron was found, and a hydrogen-like model with a calculated band mass of 0.32 free-electron masses binds it by roughly 0.018 eV. No negative state was found to be stable in the gap.", "Counting from the valence-band top, the study from r²SCAN's energies, in the same gap, has (+1/0) shallow, about 0.018 eV from the conduction-band bottom by a hydrogen-like model.", "At a charge of +1, it has 4 S at 2.29 Å, where Zn had 4 S at 2.35 Å.", "In HSE06 some of the charge is in a band at a charge of 0, so that state is left out.", "At a charge of −1 the extra electrons spread widely from each of the search's usual starting structures that settled in PBEsol, whose conduction band lies too low. So three distorted starting structures were relaxed again at a k-point where that band lies 0.83 eV higher. None gave a settled structure with those electrons localised in the gap. A DX centre isn't ruled out.", "These further numbers aren't settled. A state at a charge of 0 isn't counted, since some of the charge is in a band. If it is counted, then by HSE06's own states, at +1 and 0, (+1/0) lies 0.31 eV inside the conduction band. The energy of so spread an electron depends on the cell. At its one k-point, the perfect crystal's lowest empty level lies 0.59 eV above the conduction-band bottom, and the electron gains up to 0.11 eV by exchange with itself.", "The remaining notes are on the crystal's structure and ground state.", "Learned potentials relaxed some other structures of this formula and put them higher, and DFT didn't calculate them, so one may still be lower.", "At its size, the gap in r²SCAN is typically 20 to 40% too narrow, by our tests, and can be under half the real one."]}, "run_times": {"this_property": ["Our DFT code, r²SCAN single point (14 atoms, 3×3×3 k-mesh): 7 s on 4 vCPUs (AMD EPYC).", "Our DFT code, HSE06 single point (14 atoms, 4×4×4 k-mesh): 33 s on 16 vCPUs (AMD EPYC).", "Our DFT code, r²SCAN single point with band energies (14 atoms, 4×4×4 k-mesh, bands at 4 k-points): 10 s on 4 vCPUs (AMD EPYC).", "Our DFT code, r²SCAN DFPT Γ-point phonons, permittivity and Born charges with their ground state (14 atoms, 5×5×5 k-mesh, further k-points of its own for the field's response): 49 s on 16 vCPUs (AMD EPYC).", "pydefect, finite-size charge corrections, 9 runs: 2 to 3 s each on 4 vCPUs, summing to 21 s.", "Its runs, timed or not, include those on the perfect crystal, and the semilocal search for the defect's structures."]}}